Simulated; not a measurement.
{"material": "Re on In₂AsP(110)", "family": "semiconductors under one contact", "design": {"semiconductor": "In2AsP", "face": "(110)", "contact": "Re"}, "name": "Re on In₂AsP(110)", "semiconductor": "In2AsP", "semiconductor_face": "(110)", "contact": "Re", "contact_structure": "hcp", "contact_space_group": "P6_3/mmc", "spin": "none, so any magnetic order is left out", "terminating_element": null, "segregated_element": null, "method": "Periodic cells of alternating semiconductor and contact, each with two interfaces and its own orientation of the contact, which takes the strain. The learned potential PET-MAD chose each cell's endings and arrangement. Our DFT code then relaxed all but the semiconductor's middle in r²SCAN (PAW, 480 eV). A barrier joins r²SCAN's Fermi level to the bulk's HSE06 band edges through the electrostatic potential in that middle, with spin–orbit coupling in the valence edge. It and the interface energy are means of the cell's two interfaces. The interface energy is against the bulk semiconductor and the strained contact, whose strain energy is the learned potential's, at the chemical potentials given, which are in the middle of any range that is left free, and against the pure element for any added atoms. That with no reservoir has each cell at the potentials that favour it least, of those that the two crystals allow with the difference between the two mixed elements held as given. A relaxation has settled once its forces are under 0.12 eV/Å and the next step promises under 0.03 eV, or once they are under 0.35 eV/Å and two steps have gained under 0.03 eV.", "check_against_measurements": {"summary": "The calculated electron barriers were compared with 84 published values, for cleanly laid metals and a few silicides on 16 semiconductors, and their difference between two semiconductors under one contact was 0.42 eV off (root mean square), or 0.38 eV without two partly finished cases. Diamond, SiC, GaN and ZnO were then set aside, as their barriers had been 0.6 to 1.2 eV off in separate checks of changing the contact, and on the other eleven it was 0.30 eV off, against 0.58 eV for predicting none, with barriers that were 0.16 eV too low on average, and nearly 0.4 eV on ZnS, ZnTe and CdTe. The difference between two contacts on one III–V crystal was worse than predicting none, and so was that between two nitrides or other such compounds on Si or Ge. On Ge, counting a later comparison, six of the seven contacts that were calculated under 0.35 eV measure 0.49 to 0.60. The ordered alloys, InAs, GaSb, AlSb, AlP, BP, BAs, BeTe, CdSe, the polar faces of CdS, compound contacts on any of these but Si and Ge, hole barriers, interface energies and the effect of changing the face are unchecked.", "properties": {"electron barrier": {"bar": "missed, with an error in a change of 0.42 eV, against a bar of 0.40 and 1.50 for predicting no change, once two partly finished cases are counted", "least_change_taken_as_resolved": "0.45 eV"}}, "failed": {"a barrier's change between two contacts on one III–V crystal": "an error in a change of 0.22 eV, against a bar of 0.40 and 0.17 for predicting no change", "a barrier's change between two nitrides or other such compounds on Si or Ge": "an error in a change of 0.36 eV, against a bar of 0.40 and 0.26 for predicting no change"}}, "notes": ["arsenic's chemical potential is against its layers as r²SCAN relaxed them, which lie much further apart than in grey arsenic", "every interface is clean and at 0 K; the search lets the outer 3 to 4 Å of each crystal mix, which for a reactive metal can take up most or all of the contact, as that may be only 11 Å thick", "the search is short and can miss the lowest arrangement, and the barriers have no image lowering or band bending", "the k-mesh is shifted to leave out the zone's centre, so states at a band's very edge aren't sampled; a negative barrier means that the Fermi level lies in the band, and its size is rough", "VASP supplied the band edges' small steps from the k-mesh to the true extrema, and the spin–orbit shift", "the two mixed elements' chemical potentials differ as the energies of formation of InAs and InP do, or as nearly as the contact allows", "In₂AsP is an ordered crystal, which stands for the alloy with equal parts"], "caution": "Some of these results are doubtful; see the notes after them.", "electron_barrier_eV": -0.17, "hole_barrier_eV": 0.92, "hse06_band_gap_eV": 0.75, "interface_energy_J_per_m2": 1.2, "interface_energy_with_no_reservoir_J_per_m2": 1.31, "values_are": "means over the cells", "cells_without_a_result": 0, "barrier_standard_error_eV": 0.1, "barrier_standard_error_is": "from the 0.14 eV by which such a contact's cells usually scatter", "chemical_potentials_against_the_elements_eV": {"In": -0.37, "As": -0.39, "P": -0.37, "Re": 0.0}, "cells": [{"contact_face": "(0001)", "contact_strains_percent": [2.7, 0.5], "area_angstrom2": 102.0, "formula": "As27In52P29Re105", "electron_barrier_eV": -0.14, "hole_barrier_eV": 0.89, "interface_energy_J_per_m2": 1.12, "k_mesh": [4, 2, 1], "largest_force_eV_per_angstrom": 0.116, "relaxation_settled": true, "thickest_mixed_layer_angstrom": 0.0, "contact_atoms": 105, "contact_atoms_over_3.6_angstrom_from_the_semiconductors": 75, "structure_from_the_learned_potential": {"lattice_angstrom": [[-8.496, 0.0, 0.0], [-4.248, -12.002, 0.0], [-1.403, 2.402, 43.291]], "species": ["Re", "Re", "Re", "Re", "Re", "Re", "Re", "Re", "Re", "Re", "Re", "Re", "Re", "Re", "Re", "Re", "Re", "Re", "Re", "Re", "Re", "Re", "Re", "Re", "Re", "Re", "Re", "Re", "Re", "Re", "P", "P", "P", "As", "P", "As", "In", "In", "In", "In", "In", "In", "In", "In", "As", "As", "As", "As", "P", "P", "P", "In", "In", "P", "In", "In", "As", "As", "As", "As", "In", "In", "In", "In", "In", "P", "In", "P", "In", "P", "In", "P", "As", "As", "As", "As", "In", "In", "In", "In", "In", "P", "In", "P", "In", "P", "In", "P", "As", "As", "As", "As", "In", "In", "In", "In", "In", "P", "In", "P", "In", "P", "In", "P", "As", "As", "In", "In", "As", "As", "In", "In", "In", "In", "P", "In", "In", "P", "P", "P", "As", "As", "As", "As", "In", "In", "In", "In", "In", "In", "In", "In", "P", "P", "As", "P", "P", "P", "Re", "Re", "Re", "Re", "Re", "Re", "Re", "Re", "Re", "Re", "Re", "Re", "Re", "Re", "Re", "Re", "Re", "Re", "Re", "Re", "Re", "Re", "Re", "Re", "Re", "Re", "Re", "Re", "Re", "Re", "Re", "Re", "Re", "Re", "Re", "Re", "Re", "Re", "Re", "Re", "Re", "Re", "Re", "Re", "Re", "Re", "Re", "Re", "Re", "Re", "Re", "Re", "Re", "Re", "Re", "Re", "Re", "Re", "Re", "Re", "Re", "Re", "Re", "Re", "Re", "Re", "Re", "Re", "Re", "Re", "Re", "Re", "Re", "Re", "Re"], "cartesian_positions_angstrom": [[-6.376, -11.8, -16.248], [-12.027, -11.804, -16.244], [-9.221, -11.805, -16.244], [-3.55, -2.256, -16.235], [-9.2, -2.254, -16.238], [-6.378, -7.01, -16.18], [-3.534, -7.013, -16.174], [-9.21, -7.01, -16.17], [-2.126, -4.61, -16.136], [-7.8, -9.432, -16.125], [-4.951, -9.43, -16.124], [-6.375, -2.246, -16.129], [-4.978, -4.629, -16.094], [-7.773, -4.626, -16.092], [-10.627, -9.422, -16.085], [-3.546, -0.641, -14.181], [-0.705, -0.642, -14.182], [-6.374, -0.558, -14.12], [-7.783, -7.771, -14.078], [-4.96, -7.764, -14.073], [-10.62, -7.727, -14.049], [-3.508, -5.381, -13.996], [-9.236, -5.386, -13.992], [-2.124, -2.942, -14.003], [-4.968, -2.994, -13.993], [-7.775, -2.993, -13.99], [-9.201, -10.259, -13.938], [-12.039, -10.252, -13.911], [-6.37, -10.244, -13.905], [-6.372, -5.401, -13.845], [-10.618, -9.272, -12.253], [-4.966, -9.278, -12.231], [-2.126, -4.477, -12.165], [-2.127, -0.154, -12.158], [-6.371, -3.68, -12.14], [-7.794, -9.305, -12.08], [-4.877, -0.86, -11.793], [-7.871, -0.851, -11.792], [-4.61, -6.272, -11.664], [-8.139, -6.25, -11.653], [-2.126, -3.218, -9.803], [-10.598, -8.893, -9.663], [-6.327, -9.096, -9.647], [-6.374, -3.245, -9.505], [-8.485, -1.693, -9.434], [-4.258, -1.694, -9.432], [-4.273, -7.431, -9.385], [-8.424, -7.424, -9.361], [-10.614, -10.468, -7.559], [-6.365, -10.531, -7.498], [-2.128, -4.433, -7.488], [-8.506, -11.951, -7.435], [-4.229, -11.953, -7.435], [-6.373, -4.573, -7.357], [-4.204, -5.882, -7.321], [-8.549, -5.875, -7.314], [-8.496, -7.501, -5.309], [-4.248, -7.501, -5.309], [-4.248, -1.5, -5.309], [-8.496, -1.5, -5.309], [-10.62, -9.049, -5.309], [-6.372, -9.049, -5.309], [-6.372, -3.048, -5.309], [-2.124, -3.048, -5.309], [-8.496, -5.954, -3.186], [-10.62, -10.502, -3.186], [-4.248, -5.954, -3.186], [-6.372, -10.502, -3.186], [-8.496, -11.955, -3.186], [-6.372, -4.501, -3.186], [-4.248, -11.955, -3.186], [-2.124, -4.501, -3.186], [-8.496, -7.501, -1.062], [-4.248, -7.501, -1.062], [-4.248, -1.5, -1.062], [-8.496, -1.5, -1.062], [-10.62, -9.049, -1.062], [-6.372, -9.049, -1.062], [-6.372, -3.048, -1.062], [-2.124, -3.048, -1.062], [-8.496, -5.954, 1.062], [-10.62, -10.502, 1.062], [-4.248, -5.954, 1.062], [-6.372, -10.502, 1.062], [-8.496, -11.955, 1.062], [-6.372, -4.501, 1.062], [-4.248, -11.955, 1.062], [-2.124, -4.501, 1.062], [-8.496, -7.501, 3.186], [-4.248, -7.501, 3.186], [-4.248, -1.5, 3.186], [-8.496, -1.5, 3.186], [-10.62, -9.049, 3.186], [-6.372, -9.049, 3.186], [-6.372, -3.048, 3.186], [-2.124, -3.048, 3.186], [-8.496, -5.954, 5.309], [-10.62, -10.502, 5.309], [-4.248, -5.954, 5.309], [-6.372, -10.502, 5.309], [-8.496, -11.955, 5.309], [-6.372, -4.501, 5.309], [-4.248, -11.955, 5.309], [-2.124, -4.501, 5.309], [-4.236, -7.581, 7.383], [-8.508, -7.581, 7.384], [-6.376, -3.0, 7.384], [-2.127, -3.014, 7.417], [-4.25, -1.467, 7.45], [-8.498, -1.465, 7.452], [-10.621, -9.125, 7.471], [-6.372, -9.104, 7.478], [-4.215, -5.923, 9.372], [-8.54, -5.923, 9.374], [-6.378, -4.591, 9.402], [-8.505, -11.955, 9.592], [-4.248, -11.954, 9.594], [-2.128, -4.477, 9.555], [-6.377, -10.532, 9.686], [-10.622, -10.494, 9.718], [-4.328, -7.442, 11.465], [-8.43, -7.443, 11.464], [-8.483, -1.748, 11.526], [-4.26, -1.747, 11.528], [-6.372, -3.302, 11.573], [-10.629, -8.856, 11.765], [-6.379, -9.131, 11.888], [-2.124, -3.268, 11.866], [-4.572, -6.262, 13.739], [-8.175, -6.267, 13.74], [-4.872, -0.866, 13.868], [-7.867, -0.882, 13.869], [-2.12, -4.481, 14.249], [-6.362, -3.696, 14.22], [-2.118, -0.13, 14.228], [-7.766, -9.271, 14.324], [-4.957, -9.271, 14.325], [-10.616, -9.265, 14.334], [-6.362, -5.404, 15.921], [-9.191, -10.246, 15.99], [-12.034, -10.246, 15.998], [-2.116, -2.945, 16.088], [-6.363, -10.237, 15.984], [-7.764, -2.994, 16.074], [-4.961, -2.991, 16.075], [-9.23, -5.377, 16.085], [-3.5, -5.38, 16.084], [-10.611, -7.726, 16.132], [-7.772, -7.756, 16.158], [-4.952, -7.756, 16.161], [-6.366, -0.555, 16.196], [-0.699, -0.637, 16.253], [-3.536, -0.638, 16.252], [-10.614, -9.419, 18.164], [-4.972, -4.627, 18.175], [-7.762, -4.626, 18.177], [-4.942, -9.426, 18.21], [-7.794, -9.427, 18.208], [-6.366, -2.242, 18.205], [-2.12, -4.608, 18.224], [-9.205, -7.01, 18.253], [-3.525, -7.01, 18.256], [-9.191, -2.25, 18.309], [-6.366, -7.008, 18.269], [-3.542, -2.25, 18.311], [-6.369, -11.8, 18.322], [-9.21, -11.803, 18.315], [-12.018, -11.804, 18.316], [-3.544, -5.398, 20.47], [-6.364, -5.403, 20.488], [-4.953, -7.819, 20.456], [-9.189, -5.398, 20.468], [-7.78, -7.819, 20.458], [-6.366, -10.19, 20.486], [-10.612, -7.821, 20.461], [-9.206, -10.19, 20.481], [-3.534, -0.623, 20.497], [-12.022, -10.188, 20.479], [-6.364, -0.635, 20.493], [-4.963, -3.03, 20.485], [-0.703, -0.623, 20.488], [-7.764, -3.031, 20.485], [-2.116, -3.022, 20.511], [-3.533, -7.015, 22.654], [-6.364, -7.018, 22.666], [-4.946, -9.408, 22.693], [-9.2, -7.016, 22.662], [-7.783, -9.411, 22.683], [-6.36, -11.82, 22.688], [-10.615, -9.407, 22.701], [-9.205, -11.818, 22.677], [-3.539, -2.234, 22.684], [-12.028, -11.815, 22.662], [-6.364, -2.227, 22.698], [-4.948, -4.624, 22.714], [-9.193, -2.227, 22.683], [-7.783, -4.625, 22.707], [-2.118, -4.629, 22.71], [-3.53, -5.421, 24.907], [-6.366, -5.421, 24.914], [-4.94, -7.786, 24.885], [-9.192, -5.42, 24.912], [-7.78, -7.786, 24.877], [-6.363, -10.221, 24.871], [-10.619, -7.785, 24.885], [-9.194, -10.222, 24.873], [-3.531, -0.62, 24.858], [-12.029, -10.232, 24.868], [-6.379, -0.625, 24.882], [-4.955, -3.003, 24.912], [-0.681, -0.628, 24.882], [-7.78, -3.008, 24.896], [-2.106, -3.003, 24.902]]}, "structure_relaxed_in_r2scan": {"lattice_angstrom": [[-8.496, 0.0, 0.0], [-4.248, -12.002, 0.0], [-1.396, 2.404, 43.387]], "species": ["Re", "Re", "Re", "Re", "Re", "Re", "Re", "Re", "Re", "Re", "Re", "Re", "Re", "Re", "Re", "Re", "Re", "Re", "Re", "Re", "Re", "Re", "Re", "Re", "Re", "Re", "Re", "Re", "Re", "Re", "P", "P", "P", "As", "P", "As", "In", "In", "In", "In", "In", "In", "In", "In", "As", "As", "As", "As", "P", "P", "P", "In", "In", "P", "In", "In", "As", "As", "As", "As", "In", "In", "In", "In", "In", "P", "In", "P", "In", "P", "In", "P", "As", "As", "As", "As", "In", "In", "In", "In", "In", "P", "In", "P", "In", "P", "In", "P", "As", "As", "As", "As", "In", "In", "In", "In", "In", "P", "In", "P", "In", "P", "In", "P", "As", "As", "In", "In", "As", "As", "In", "In", "In", "In", "P", "In", "In", "P", "P", "P", "As", "As", "As", "As", "In", "In", "In", "In", "In", "In", "In", "In", "P", "P", "As", "P", "P", "P", "Re", "Re", "Re", "Re", "Re", "Re", "Re", "Re", "Re", "Re", "Re", "Re", "Re", "Re", "Re", "Re", "Re", "Re", "Re", "Re", "Re", "Re", "Re", "Re", "Re", "Re", "Re", "Re", "Re", "Re", "Re", "Re", "Re", "Re", "Re", "Re", "Re", "Re", "Re", "Re", "Re", "Re", "Re", "Re", "Re", "Re", "Re", "Re", "Re", "Re", "Re", "Re", "Re", "Re", "Re", "Re", "Re", "Re", "Re", "Re", "Re", "Re", "Re", "Re", "Re", "Re", "Re", "Re", "Re", "Re", "Re", "Re", "Re", "Re", "Re"], "cartesian_positions_angstrom": [[-6.378, -11.804, -16.213], [-12.029, -11.797, -16.281], [-9.22, -11.804, -16.307], [-3.571, -2.24, -16.275], [-9.188, -2.237, -16.29], [-6.387, -6.994, -16.188], [-3.548, -6.997, -16.251], [-9.211, -6.992, -16.26], [-2.127, -4.6, -16.148], [-7.805, -9.403, -16.191], [-4.954, -9.402, -16.188], [-6.376, -2.21, -16.116], [-4.983, -4.608, -16.165], [-7.769, -4.612, -16.135], [-10.631, -9.372, -16.123], [-3.56, -0.643, -14.197], [-0.7, -0.653, -14.192], [-6.37, -0.528, -14.131], [-7.818, -7.777, -14.134], [-4.953, -7.764, -14.121], [-10.623, -7.746, -14.077], [-3.511, -5.378, -14.077], [-9.245, -5.39, -14.059], [-2.13, -2.93, -14.06], [-4.96, -2.998, -14.029], [-7.787, -2.987, -14.026], [-9.217, -10.228, -14.044], [-12.051, -10.231, -13.983], [-6.38, -10.195, -14.001], [-6.374, -5.387, -13.915], [-10.616, -9.296, -12.303], [-4.988, -9.304, -12.281], [-2.128, -4.469, -12.23], [-2.128, -0.036, -12.2], [-6.375, -3.666, -12.174], [-7.819, -9.348, -12.13], [-4.874, -0.919, -11.802], [-7.847, -0.836, -11.799], [-4.55, -6.304, -11.745], [-8.154, -6.294, -11.734], [-2.115, -3.248, -9.822], [-10.575, -8.921, -9.665], [-6.28, -9.084, -9.648], [-6.374, -3.232, -9.483], [-8.496, -1.694, -9.456], [-4.237, -1.714, -9.439], [-4.236, -7.396, -9.432], [-8.393, -7.418, -9.417], [-10.607, -10.475, -7.536], [-6.353, -10.52, -7.485], [-2.114, -4.436, -7.468], [-8.489, -11.957, -7.456], [-4.227, -11.962, -7.453], [-6.368, -4.577, -7.336], [-4.193, -5.883, -7.338], [-8.54, -5.892, -7.343], [-8.496, -7.501, -5.309], [-4.248, -7.501, -5.309], [-4.248, -1.5, -5.309], [-8.496, -1.5, -5.309], [-10.62, -9.049, -5.309], [-6.372, -9.049, -5.309], [-6.372, -3.048, -5.309], [-2.124, -3.048, -5.309], [-8.496, -5.954, -3.186], [-10.62, -10.502, -3.186], [-4.248, -5.954, -3.186], [-6.372, -10.502, -3.186], [-8.496, -11.955, -3.186], [-6.372, -4.501, -3.186], [-4.248, -11.955, -3.186], [-2.124, -4.501, -3.186], [-8.496, -7.501, -1.062], [-4.248, -7.501, -1.062], [-4.248, -1.5, -1.062], [-8.496, -1.5, -1.062], [-10.62, -9.049, -1.062], [-6.372, -9.049, -1.062], [-6.372, -3.048, -1.062], [-2.124, -3.048, -1.062], [-8.496, -5.954, 1.062], [-10.62, -10.502, 1.062], [-4.248, -5.954, 1.062], [-6.372, -10.502, 1.062], [-8.496, -11.955, 1.062], [-6.372, -4.501, 1.062], [-4.248, -11.955, 1.062], [-2.124, -4.501, 1.062], [-8.496, -7.501, 3.186], [-4.248, -7.501, 3.186], [-4.248, -1.5, 3.186], [-8.496, -1.5, 3.186], [-10.62, -9.049, 3.186], [-6.372, -9.049, 3.186], [-6.372, -3.048, 3.186], [-2.124, -3.048, 3.186], [-8.496, -5.954, 5.309], [-10.62, -10.502, 5.309], [-4.248, -5.954, 5.309], [-6.372, -10.502, 5.309], [-8.496, -11.955, 5.309], [-6.372, -4.501, 5.309], [-4.248, -11.955, 5.309], [-2.124, -4.501, 5.309], [-4.233, -7.576, 7.377], [-8.509, -7.575, 7.379], [-6.372, -2.997, 7.396], [-2.125, -3.011, 7.432], [-4.248, -1.464, 7.439], [-8.497, -1.464, 7.44], [-10.619, -9.127, 7.484], [-6.371, -9.098, 7.489], [-4.209, -5.932, 9.393], [-8.536, -5.925, 9.391], [-6.37, -4.595, 9.384], [-8.493, -11.964, 9.603], [-4.248, -11.966, 9.607], [-2.126, -4.48, 9.542], [-6.37, -10.528, 9.672], [-10.62, -10.5, 9.704], [-4.338, -7.423, 11.507], [-8.42, -7.419, 11.502], [-8.49, -1.759, 11.537], [-4.238, -1.749, 11.539], [-6.361, -3.284, 11.552], [-10.626, -8.862, 11.764], [-6.383, -9.139, 11.886], [-2.119, -3.296, 11.888], [-4.565, -6.284, 13.809], [-8.195, -6.305, 13.814], [-4.874, -0.877, 13.872], [-7.853, -0.902, 13.873], [-2.113, -4.477, 14.307], [-6.355, -3.676, 14.249], [-2.106, -0.012, 14.263], [-7.758, -9.307, 14.367], [-4.949, -9.31, 14.373], [-10.611, -9.295, 14.371], [-6.366, -5.385, 15.993], [-9.19, -10.223, 16.061], [-12.027, -10.228, 16.071], [-2.117, -2.935, 16.134], [-6.359, -10.189, 16.064], [-7.77, -2.991, 16.101], [-4.947, -2.988, 16.096], [-9.224, -5.375, 16.148], [-3.492, -5.386, 16.141], [-10.614, -7.746, 16.149], [-7.793, -7.761, 16.201], [-4.925, -7.758, 16.199], [-6.364, -0.521, 16.195], [-0.685, -0.644, 16.263], [-3.536, -0.656, 16.259], [-10.608, -9.366, 18.187], [-4.963, -4.609, 18.209], [-7.755, -4.607, 18.234], [-4.928, -9.402, 18.25], [-7.791, -9.4, 18.272], [-6.364, -2.204, 18.19], [-2.11, -4.596, 18.225], [-9.199, -6.989, 18.314], [-3.529, -6.99, 18.343], [-9.174, -2.234, 18.339], [-6.362, -6.991, 18.266], [-3.559, -2.23, 18.37], [-6.36, -11.812, 18.284], [-9.203, -11.807, 18.344], [-12.01, -11.806, 18.376], [-3.521, -5.376, 20.529], [-6.363, -5.394, 20.548], [-4.954, -7.8, 20.506], [-9.2, -5.38, 20.516], [-7.769, -7.797, 20.515], [-6.359, -10.194, 20.526], [-10.601, -7.813, 20.514], [-9.217, -10.188, 20.514], [-3.524, -0.587, 20.535], [-12.011, -10.181, 20.517], [-6.367, -0.614, 20.536], [-4.967, -3.006, 20.527], [-0.707, -0.596, 20.519], [-7.753, -2.999, 20.525], [-2.107, -3.006, 20.555], [-3.529, -7.007, 22.655], [-6.353, -7.008, 22.738], [-4.935, -9.403, 22.74], [-9.189, -7.008, 22.707], [-7.772, -9.405, 22.685], [-6.344, -11.799, 22.776], [-10.605, -9.406, 22.78], [-9.193, -11.796, 22.73], [-3.536, -2.208, 22.678], [-12.017, -11.801, 22.674], [-6.356, -2.207, 22.779], [-4.943, -4.608, 22.758], [-9.182, -2.204, 22.721], [-7.777, -4.608, 22.711], [-2.103, -4.607, 22.798], [-3.53, -5.41, 24.937], [-6.364, -5.396, 24.947], [-4.929, -7.787, 24.934], [-9.182, -5.397, 24.948], [-7.776, -7.794, 24.923], [-6.364, -10.195, 24.911], [-10.622, -7.775, 24.929], [-9.183, -10.195, 24.914], [-3.534, -0.603, 24.906], [-12.032, -10.214, 24.91], [-6.381, -0.595, 24.936], [-4.939, -2.979, 24.95], [-0.673, -0.606, 24.941], [-7.78, -2.996, 24.919], [-2.115, -2.976, 24.932]]}}, {"contact_face": "(10-10)", "contact_strains_percent": [4.7, -1.1], "area_angstrom2": 102.0, "formula": "As24In52P32Re96", "electron_barrier_eV": -0.2, "hole_barrier_eV": 0.95, "interface_energy_J_per_m2": 1.28, "k_mesh": [4, 2, 1], "largest_force_eV_per_angstrom": 0.062, "relaxation_settled": true, "thickest_mixed_layer_angstrom": 0.0, "contact_atoms": 96, "contact_atoms_over_3.6_angstrom_from_the_semiconductors": 64, "structure_from_the_learned_potential": {"lattice_angstrom": [[4.248, 6.001, 0.0], [-12.744, 6.001, 0.0], [5.142, -0.78, 42.063]], "species": ["Re", "Re", "Re", "Re", "Re", "Re", "Re", "Re", "Re", "Re", "Re", "Re", "Re", "Re", "Re", "Re", "Re", "Re", "Re", "Re", "Re", "Re", "Re", "Re", "Re", "Re", "Re", "Re", "Re", "Re", "Re", "Re", "P", "P", "P", "P", "P", "In", "In", "In", "P", "In", "In", "In", "In", "In", "As", "As", "As", "As", "P", "P", "In", "P", "In", "P", "In", "In", "As", "As", "As", "As", "In", "In", "In", "In", "In", "P", "In", "P", "In", "P", "In", "P", "As", "As", "As", "As", "In", "In", "In", "In", "In", "P", "In", "P", "In", "P", "In", "P", "As", "As", "As", "As", "In", "In", "In", "In", "In", "P", "In", "P", "In", "P", "In", "P", "As", "In", "In", "As", "In", "As", "As", "In", "In", "In", "P", "In", "P", "In", "P", "P", "As", "As", "As", "As", "In", "In", "In", "In", "In", "In", "P", "In", "In", "P", "P", "P", "P", "P", "Re", "Re", "Re", "Re", "Re", "Re", "Re", "Re", "Re", "Re", "Re", "Re", "Re", "Re", "Re", "Re", "Re", "Re", "Re", "Re", "Re", "Re", "Re", "Re", "Re", "Re", "Re", "Re", "Re", "Re", "Re", "Re", "Re", "Re", "Re", "Re", "Re", "Re", "Re", "Re", "Re", "Re", "Re", "Re", "Re", "Re", "Re", "Re", "Re", "Re", "Re", "Re", "Re", "Re", "Re", "Re", "Re", "Re", "Re", "Re", "Re", "Re", "Re", "Re"], "cartesian_positions_angstrom": [[-5.313, 4.294, -16.861], [-9.098, 7.991, -16.86], [-6.427, 8.753, -16.838], [-3.726, 9.527, -16.821], [-2.692, 5.049, -16.805], [-11.728, 7.258, -16.81], [2.595, 6.528, -16.799], [-0.029, 5.782, -16.78], [-0.826, 3.12, -16.083], [-8.274, 10.667, -16.069], [-9.877, 5.398, -16.045], [-7.186, 6.149, -16.035], [-4.545, 6.897, -16.016], [-1.882, 7.652, -15.994], [1.807, 3.896, -16.009], [-3.488, 2.393, -15.992], [-7.819, 8.401, -14.564], [-6.482, 3.871, -14.51], [-1.364, 5.46, -14.496], [-0.323, 0.919, -14.506], [-5.105, 9.132, -14.516], [-4.003, 4.693, -14.463], [-10.382, 7.58, -14.472], [1.325, 6.144, -14.414], [-2.196, 2.956, -13.79], [-8.486, 5.618, -13.789], [-9.626, 10.224, -13.774], [0.44, 3.466, -13.755], [-6.976, 10.977, -13.714], [-3.21, 7.423, -13.664], [-5.952, 6.699, -13.657], [-0.531, 7.917, -13.516], [-3.66, 9.564, -12.637], [-6.536, 8.828, -12.553], [-10.089, 6.482, -12.237], [-10.636, 8.738, -12.225], [-2.764, 1.551, -12.025], [-4.182, 5.456, -11.813], [-0.241, 5.276, -11.799], [3.827, 6.012, -11.743], [-1.904, 7.243, -11.625], [-7.287, 6.077, -11.269], [-6.389, 9.137, -9.848], [-2.224, 2.752, -9.614], [-10.573, 9.032, -9.57], [-2.123, 8.81, -9.553], [-8.522, 10.687, -9.527], [-4.25, 4.4, -9.461], [-8.38, 4.51, -9.439], [-0.083, 4.325, -9.402], [-6.362, 7.627, -7.58], [-10.566, 7.522, -7.48], [-4.301, 6.088, -7.415], [-2.156, 1.442, -7.421], [-0.043, 6.028, -7.4], [-2.14, 7.455, -7.39], [-8.43, 6.106, -7.37], [0.032, 0.113, -7.358], [-8.496, 4.501, -5.309], [-4.248, 4.501, -5.309], [-8.496, 10.502, -5.309], [0.0, 4.501, -5.309], [-6.372, 8.954, -5.309], [-2.124, 8.954, -5.309], [-10.62, 8.954, -5.309], [-2.124, 2.953, -5.309], [-8.496, 6.048, -3.186], [-6.372, 7.501, -3.186], [-4.248, 6.048, -3.186], [-2.124, 7.501, -3.186], [0.0, 0.047, -3.186], [-10.62, 7.501, -3.186], [0.0, 6.048, -3.186], [-2.124, 1.5, -3.186], [-8.496, 4.501, -1.062], [-4.248, 4.501, -1.062], [-8.496, 10.502, -1.062], [0.0, 4.501, -1.062], [-6.372, 8.954, -1.062], [-2.124, 8.954, -1.062], [-10.62, 8.954, -1.062], [-2.124, 2.953, -1.062], [-8.496, 6.048, 1.062], [-6.372, 7.501, 1.062], [-4.248, 6.048, 1.062], [-2.124, 7.501, 1.062], [0.0, 0.047, 1.062], [-10.62, 7.501, 1.062], [0.0, 6.048, 1.062], [-2.124, 1.5, 1.062], [-8.496, 4.501, 3.186], [-4.248, 4.501, 3.186], [-8.496, 10.502, 3.186], [0.0, 4.501, 3.186], [-6.372, 8.954, 3.186], [-2.124, 8.954, 3.186], [-10.62, 8.954, 3.186], [-2.124, 2.953, 3.186], [-8.496, 6.048, 5.309], [-6.372, 7.501, 5.309], [-4.248, 6.048, 5.309], [-2.124, 7.501, 5.309], [0.0, 0.047, 5.309], [-10.62, 7.501, 5.309], [0.0, 6.048, 5.309], [-2.124, 1.5, 5.309], [-8.472, 10.42, 7.374], [-2.122, 2.976, 7.404], [-2.166, 8.971, 7.416], [0.013, 4.496, 7.422], [-10.63, 8.93, 7.442], [-4.269, 4.487, 7.445], [-8.519, 4.535, 7.454], [-6.335, 8.904, 7.476], [0.007, 6.141, 9.444], [-8.47, 11.957, 9.456], [-2.04, 1.443, 9.48], [-8.517, 6.168, 9.517], [-2.171, 7.447, 9.514], [-4.29, 5.998, 9.592], [-10.694, 7.514, 9.622], [-6.359, 7.519, 9.693], [-8.516, 4.422, 11.459], [-8.499, 10.382, 11.537], [-4.127, 4.188, 11.543], [-0.074, 4.732, 11.616], [-1.903, 2.818, 11.612], [-2.156, 8.863, 11.623], [1.981, 3.083, 11.677], [-6.311, 8.813, 12.03], [3.586, 5.659, 13.688], [-7.719, 5.216, 13.738], [-5.351, 6.837, 13.72], [-0.348, 5.803, 14.015], [-3.612, 4.826, 14.011], [-1.477, 2.076, 14.161], [-2.608, 8.652, 14.238], [1.587, 2.739, 14.301], [-10.7, 6.473, 14.345], [-7.107, 8.86, 14.68], [-3.931, 7.227, 15.638], [-0.234, 3.456, 15.701], [-6.614, 6.729, 15.77], [2.433, 4.271, 15.854], [-7.578, 10.92, 15.854], [-1.166, 7.844, 15.836], [-2.945, 2.782, 15.844], [-9.193, 5.726, 15.986], [-7.32, 3.854, 16.436], [-2.075, 5.356, 16.51], [-1.032, 0.861, 16.533], [-11.08, 7.609, 16.571], [-5.68, 9.158, 16.606], [-4.772, 4.649, 16.616], [0.639, 6.042, 16.626], [-8.486, 8.389, 16.65], [-5.229, 6.892, 18.08], [-2.587, 7.643, 18.079], [-1.543, 3.109, 18.085], [1.117, 3.803, 18.122], [-8.972, 10.662, 18.141], [-7.868, 6.107, 18.166], [-10.567, 5.399, 18.18], [-4.189, 2.387, 18.154], [0.305, 1.258, 18.888], [-3.388, 5.018, 18.871], [-0.743, 5.723, 18.881], [-7.101, 8.749, 18.901], [1.919, 6.516, 18.9], [-6.053, 4.226, 18.897], [-4.404, 9.49, 18.922], [-9.775, 7.979, 18.95], [-2.852, 2.75, 20.492], [-1.27, 7.973, 20.482], [-0.211, 3.508, 20.494], [-9.222, 5.747, 20.52], [-3.913, 7.242, 20.482], [-7.64, 10.983, 20.517], [-6.562, 6.512, 20.49], [2.444, 4.245, 20.493], [-4.711, 4.613, 21.281], [-7.364, 3.876, 21.287], [-2.064, 5.37, 21.287], [-11.102, 7.62, 21.299], [-5.771, 9.125, 21.294], [-0.999, 0.865, 21.3], [-8.429, 8.373, 21.305], [0.594, 6.121, 21.291], [-4.177, 2.371, 22.852], [-2.592, 7.624, 22.848], [-1.526, 3.114, 22.86], [-10.561, 5.371, 22.867], [-5.248, 6.862, 22.843], [-8.968, 10.62, 22.87], [-7.901, 6.12, 22.864], [1.13, 3.869, 22.858], [-6.041, 4.239, 23.637], [-4.454, 9.496, 23.647], [-3.382, 4.986, 23.646], [0.328, 1.227, 23.663], [-7.105, 8.756, 23.645], [1.926, 6.504, 23.668], [-9.774, 7.985, 23.667], [-0.726, 5.756, 23.646]]}, "structure_relaxed_in_r2scan": {"lattice_angstrom": [[4.248, 6.001, 0.0], [-12.744, 6.001, 0.0], [5.128, -0.656, 42.139]], "species": ["Re", "Re", "Re", "Re", "Re", "Re", "Re", "Re", "Re", "Re", "Re", "Re", "Re", "Re", "Re", "Re", "Re", "Re", "Re", "Re", "Re", "Re", "Re", "Re", "Re", "Re", "Re", "Re", "Re", "Re", "Re", "Re", "P", "P", "P", "P", "P", "In", "In", "In", "P", "In", "In", "In", "In", "In", "As", "As", "As", "As", "P", "P", "In", "P", "In", "P", "In", "In", "As", "As", "As", "As", "In", "In", "In", "In", "In", "P", "In", "P", "In", "P", "In", "P", "As", "As", "As", "As", "In", "In", "In", "In", "In", "P", "In", "P", "In", "P", "In", "P", "As", "As", "As", "As", "In", "In", "In", "In", "In", "P", "In", "P", "In", "P", "In", "P", "As", "In", "In", "As", "In", "As", "As", "In", "In", "In", "P", "In", "P", "In", "P", "P", "As", "As", "As", "As", "In", "In", "In", "In", "In", "In", "P", "In", "In", "P", "P", "P", "P", "P", "Re", "Re", "Re", "Re", "Re", "Re", "Re", "Re", "Re", "Re", "Re", "Re", "Re", "Re", "Re", "Re", "Re", "Re", "Re", "Re", "Re", "Re", "Re", "Re", "Re", "Re", "Re", "Re", "Re", "Re", "Re", "Re", "Re", "Re", "Re", "Re", "Re", "Re", "Re", "Re", "Re", "Re", "Re", "Re", "Re", "Re", "Re", "Re", "Re", "Re", "Re", "Re", "Re", "Re", "Re", "Re", "Re", "Re", "Re", "Re", "Re", "Re", "Re", "Re"], "cartesian_positions_angstrom": [[-5.34, 4.246, -16.945], [-9.076, 7.884, -16.926], [-6.386, 8.529, -16.887], [-3.711, 9.323, -16.865], [-2.698, 4.887, -16.883], [-11.727, 7.174, -16.884], [2.602, 6.349, -16.881], [-0.003, 5.534, -16.847], [-0.835, 2.982, -16.165], [-8.239, 10.538, -16.149], [-9.866, 5.312, -16.091], [-7.16, 5.981, -16.054], [-4.521, 6.736, -16.034], [-1.86, 7.516, -16.028], [1.841, 3.678, -16.115], [-3.503, 2.311, -16.048], [-7.784, 8.288, -14.622], [-6.478, 3.682, -14.562], [-1.387, 5.261, -14.561], [-0.313, 0.716, -14.614], [-5.051, 9.024, -14.54], [-3.972, 4.449, -14.504], [-10.371, 7.461, -14.512], [1.279, 6.03, -14.562], [-2.143, 2.717, -13.804], [-8.485, 5.447, -13.858], [-9.684, 10.196, -13.873], [0.443, 3.333, -13.829], [-7.001, 10.81, -13.753], [-3.184, 7.274, -13.728], [-5.941, 6.597, -13.718], [-0.437, 7.712, -13.459], [-3.588, 9.412, -12.626], [-6.484, 8.71, -12.567], [-10.067, 6.325, -12.33], [-10.623, 8.672, -12.291], [-2.732, 1.645, -11.77], [-4.175, 5.357, -11.883], [-0.135, 5.212, -11.886], [3.571, 5.95, -11.846], [-1.921, 7.125, -11.64], [-7.287, 5.908, -11.36], [-6.35, 9.219, -9.889], [-2.255, 2.85, -9.508], [-10.547, 8.983, -9.581], [-2.086, 8.757, -9.579], [-8.535, 10.701, -9.598], [-4.303, 4.449, -9.466], [-8.328, 4.508, -9.397], [-0.053, 4.32, -9.46], [-6.371, 7.678, -7.582], [-10.58, 7.507, -7.457], [-4.332, 6.112, -7.415], [-2.152, 1.443, -7.381], [-0.026, 6.009, -7.434], [-2.135, 7.441, -7.384], [-8.415, 6.129, -7.359], [0.019, 0.081, -7.394], [-8.496, 4.501, -5.309], [-4.248, 4.501, -5.309], [-8.496, 10.502, -5.309], [0.0, 4.501, -5.309], [-6.372, 8.954, -5.309], [-2.124, 8.954, -5.309], [-10.62, 8.954, -5.309], [-2.124, 2.953, -5.309], [-8.496, 6.048, -3.186], [-6.372, 7.501, -3.186], [-4.248, 6.048, -3.186], [-2.124, 7.501, -3.186], [0.0, 0.047, -3.186], [-10.62, 7.501, -3.186], [0.0, 6.048, -3.186], [-2.124, 1.5, -3.186], [-8.496, 4.501, -1.062], [-4.248, 4.501, -1.062], [-8.496, 10.502, -1.062], [0.0, 4.501, -1.062], [-6.372, 8.954, -1.062], [-2.124, 8.954, -1.062], [-10.62, 8.954, -1.062], [-2.124, 2.953, -1.062], [-8.496, 6.048, 1.062], [-6.372, 7.501, 1.062], [-4.248, 6.048, 1.062], [-2.124, 7.501, 1.062], [0.0, 0.047, 1.062], [-10.62, 7.501, 1.062], [0.0, 6.048, 1.062], [-2.124, 1.5, 1.062], [-8.496, 4.501, 3.186], [-4.248, 4.501, 3.186], [-8.496, 10.502, 3.186], [0.0, 4.501, 3.186], [-6.372, 8.954, 3.186], [-2.124, 8.954, 3.186], [-10.62, 8.954, 3.186], [-2.124, 2.953, 3.186], [-8.496, 6.048, 5.309], [-6.372, 7.501, 5.309], [-4.248, 6.048, 5.309], [-2.124, 7.501, 5.309], [0.0, 0.047, 5.309], [-10.62, 7.501, 5.309], [0.0, 6.048, 5.309], [-2.124, 1.5, 5.309], [-8.466, 10.43, 7.368], [-2.129, 2.985, 7.41], [-2.158, 8.97, 7.43], [0.007, 4.509, 7.422], [-10.631, 8.946, 7.443], [-4.271, 4.506, 7.457], [-8.512, 4.541, 7.452], [-6.331, 8.906, 7.489], [0.01, 6.124, 9.481], [-8.474, 11.985, 9.443], [-2.052, 1.457, 9.468], [-8.51, 6.18, 9.522], [-2.169, 7.445, 9.518], [-4.289, 5.996, 9.637], [-10.687, 7.532, 9.6], [-6.353, 7.541, 9.702], [-8.524, 4.47, 11.489], [-8.494, 10.421, 11.516], [-4.125, 4.19, 11.592], [-0.052, 4.732, 11.669], [-1.877, 2.813, 11.623], [-2.175, 8.895, 11.615], [2.006, 3.077, 11.689], [-6.333, 8.854, 12.032], [3.627, 5.608, 13.733], [-7.697, 5.294, 13.754], [-5.266, 6.879, 13.757], [-0.288, 5.828, 14.047], [-3.68, 4.734, 14.087], [-1.458, 2.073, 14.176], [-2.625, 8.609, 14.249], [1.63, 2.806, 14.339], [-10.692, 6.409, 14.411], [-7.166, 8.824, 14.67], [-3.909, 7.173, 15.684], [-0.238, 3.484, 15.73], [-6.615, 6.736, 15.793], [2.361, 4.381, 15.9], [-7.576, 10.856, 15.899], [-1.147, 7.802, 15.816], [-2.94, 2.692, 15.893], [-9.187, 5.57, 16.031], [-7.299, 3.785, 16.416], [-2.074, 5.322, 16.587], [-1.002, 0.893, 16.559], [-11.068, 7.611, 16.581], [-5.703, 9.095, 16.649], [-4.759, 4.583, 16.653], [0.642, 6.034, 16.696], [-8.483, 8.34, 16.68], [-5.214, 6.767, 18.079], [-2.59, 7.676, 18.09], [-1.542, 3.076, 18.113], [1.114, 3.69, 18.176], [-8.966, 10.639, 18.162], [-7.865, 6.107, 18.166], [-10.605, 5.486, 18.225], [-4.204, 2.462, 18.237], [0.28, 1.2, 18.93], [-3.383, 5.016, 18.932], [-0.759, 5.74, 18.924], [-7.108, 8.753, 18.924], [1.899, 6.442, 18.945], [-6.077, 4.182, 18.94], [-4.447, 9.469, 18.933], [-9.758, 7.996, 18.993], [-2.847, 2.682, 20.523], [-1.266, 7.866, 20.52], [-0.237, 3.603, 20.513], [-9.229, 5.674, 20.531], [-3.915, 7.277, 20.482], [-7.624, 10.85, 20.549], [-6.587, 6.611, 20.506], [2.439, 4.285, 20.521], [-4.733, 4.625, 21.285], [-7.361, 3.904, 21.3], [-2.084, 5.291, 21.322], [-11.121, 7.618, 21.311], [-5.76, 9.089, 21.318], [-0.994, 0.893, 21.316], [-8.436, 8.279, 21.337], [0.59, 6.102, 21.342], [-4.2, 2.47, 22.87], [-2.609, 7.649, 22.875], [-1.519, 3.029, 22.894], [-10.585, 5.474, 22.885], [-5.23, 6.709, 22.868], [-8.991, 10.653, 22.904], [-7.889, 6.036, 22.884], [1.137, 3.726, 22.881], [-6.036, 4.169, 23.687], [-4.473, 9.458, 23.661], [-3.37, 4.985, 23.693], [0.323, 1.148, 23.718], [-7.114, 8.769, 23.654], [1.907, 6.478, 23.699], [-9.768, 7.986, 23.689], [-0.733, 5.778, 23.674]]}}], "notes_on_the_results": {"notes": ["at electron barriers under 0.10 eV the Fermi level is inside r²SCAN's own conduction band, whose electrons may hold the barrier up", "the search could add or remove atoms at the chemical potentials given, as if from a reservoir, and the interface energy includes what that gained; had the two crystals been their only source, with pure elements left over or the alloy's proportions shifted, the same cells would give 1.31 J/m², or less if those elements reacted in turn"]}, "run_times": ["structure search with the learned potential PET-MAD, 4 runs (169 to 213 atoms): 547 to 1,552 s each on 16 vCPUs (AMD EPYC, Intel Xeon).", "r²SCAN relaxation in our DFT code, 2 runs (204 to 213 atoms): 1,073 to 1,125 s each on 60 vCPUs (AMD EPYC).", "r²SCAN single point in our DFT code (213 atoms): 694 s on 60 vCPUs (AMD EPYC).", "r²SCAN single point in our DFT code (204 atoms): 257 s on 60 vCPUs (AMD EPYC)."]}